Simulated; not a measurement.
{"formula": "Tl3CrS3", "space_group": "P2_1/m", "property": "band gap and magnetic moments under pressure", "method": {"name": "r²SCAN+rVV10, from cells of slightly less and more volume with the shape and atoms relaxed, at 0 K", "program": "dft", "known_error": "In our tests of r²SCAN on nine mostly stiff crystals without moments, the gap's dE/d ln V was on average 1.0 eV from the measured one and its dE/dP 7 meV per GPa, though a soft crystal's error per GPa can be many times that, and those tests say nothing of a magnet's slopes."}, "notes": ["The slopes leave out spin–orbit coupling, which can change them.", "The remaining notes are on the crystal's structure and ground state.", "Without a U, the gap in r²SCAN+rVV10 of a compound with moments on an open d shell can be several times too narrow.", "r²SCAN+rVV10 can choose the wrong magnetic order, or give one to a crystal that really has none."], "caution": "The crystal's structure or ground state is in some doubt; see the notes after the results.", "values": {"gap_slope_with_pressure_meV_per_GPa": -144, "gap_slope_with_log_volume_eV": 4.85, "least_direct_gap_slope_with_log_volume_eV": 1.26, "log_moment_slope_with_log_volume": 0.19, "hydrostatic_bulk_modulus_GPa": 33.6}, "structure": {"cell": {"a": 8.212, "b": 3.708, "c": 11.001, "beta": 91.56}, "sites": [["Tl", "2e", 0.1116, 0.25, 0.3526], ["Tl", "2e", 0.1429, 0.25, 0.8696], ["Tl", "2e", 0.6587, 0.25, 0.8798], ["Cr", "2e", 0.6092, 0.25, 0.3882], ["S", "2e", 0.1902, 0.25, 0.6057], ["S", "2e", 0.5849, 0.25, 0.6051], ["S", "2e", 0.5973, 0.25, 0.1643]], "relaxed_in": "r²SCAN+rVV10", "starting_structure": "a calculated one from the Alexandria database"}, "ground_state": {"method": "r²SCAN+rVV10", "program": "dft", "energy_above_hull_meV_per_atom": 10, "band_gap_eV": 0.5, "band_gap_with_spin_orbit_eV": 0.42, "magnetic_order": "antiferromagnetic", "kind_of_order_is_decided_in_this_method": false}, "notes_on_the_results": {"notes": ["With 2% less and more volume (steps of 0.02 in ln V), and the shape and atoms relaxed, in the same magnetic order, the pressure changes by +0.72 and −0.62 GPa, which is a bulk modulus of 33.6 GPa. Each 1% of volume changes a by 0.41%, b by 0.21% and c by 0.38%, and the angles too.", "The r²SCAN+rVV10 gap changes by −97 meV when squeezed and by +97 meV when stretched, so dE/d ln V is 4.85 eV and dE/dP is −144.2 meV per GPa.", "The least direct gap changes by −27 meV when squeezed and by +23 meV when stretched, so its dE/d ln V is 1.26 eV and its dE/dP is −37.4 meV per GPa.", "The integral of the spin density's size, which is 0.50 μB per atom, changes by −0.39% when squeezed and by +0.38% when stretched, so d ln m/d ln V is 0.19.", "The remaining notes are on the crystal's structure and ground state.", "The magnetic order is undecided, since the lowest states are too close to rank with confidence.", "The gap depends on the order: in r²SCAN+rVV10 and on the same k-points, another state, with a net moment of 3.0 μB per formula unit, has a gap that is 0.06 eV narrower."]}, "run_times": {"this_property": ["r²SCAN+rVV10 relaxation in a fixed cell, 9 runs (28 atoms, 60 k-points, spin-polarised): from 24 s (1 step) to 85 s (4 steps) on 16 vCPUs, summing to 6.9 min.", "r²SCAN+rVV10 single point with band energies, 3 runs (28 atoms, 60 k-points, bands at 47 k-points, spin-polarised): 24 to 33 s each on 16 vCPUs (AMD EPYC), summing to 85 s.", "Together these used 2.2 vCPU-hours."]}}